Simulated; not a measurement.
{"formula": "Tl2Cu2MnS4", "space_group": "C2/m", "property": "magnetic ground state among collinear orders", "method": {"name": "r²SCAN", "program": "dft", "known_error": "On metals of V to Ni other than oxides and halides in our tests, it told rightly whether a magnet has a net moment or is an antiferromagnet in 82 of 96, made strong magnets' net moments 14% too large on average, and gave moments to 13 of 22 that have no magnetic order. Its competing phases and elements may have used any of our builds. Put on one zero, their energies agreed within 0.13 meV per atom in nine of ten, but about one magnetic run in fifty ended in another state."}, "notes": ["The moments are spins alone, and a site's is that within a sphere whose radius is about 0.4 of its atom's shortest bond.", "A label such as Cu1 counts that element's sites, in the structure's order.", "The values with spin–orbit coupling rest on a further run, with no atom moved and the spins started along c. All the others leave it out.", "The polarisation is averaged over about 0.1 eV.", "Moments that are too large can reverse the polarisation's sign, as they do in iron.", "In our tests r²SCAN made most magnetic metals' net moments too large, a few by over half. A weak moment can be several times too large, and even a large one may not be real."], "caution": "Some of these results are doubtful; see the notes after them.", "values": {"magnetic_order": "ferromagnetic", "kind_of_order_is_decided_in_this_method": false, "net_moment_μB_per_formula_unit": 3.61, "magnetisation_T": 0.23, "site_moments_μB": {"Cu1": -0.07, "Cu2": -0.04, "Mn": 3.72, "S1": -0.03, "S3": -0.1, "S4": -0.09}, "spin_polarisation_at_fermi_level_percent": 45, "with_spin_orbit": {"sizes_of_spin_moments_μB": {"Mn": 3.72}, "net_spin_moment_μB_per_formula_unit": 3.63}, "without_it_on_the_same_k_points": {"sizes_of_spin_moments_μB": {"Mn": 3.72}, "net_spin_moment_μB_per_formula_unit": 3.63}, "list_of_orders": [{"order": "parallel spins", "energy_meV_per_magnetic_atom": 0}, {"order": "spins opposed in none of the Mn–Mn pairs at 3.62 Å and all at 7.39 Å", "energy_meV_per_magnetic_atom": 5.2}, {"order": "spins opposed in none of the Mn–Mn pairs at 3.62 Å and half at 7.39 Å", "energy_meV_per_magnetic_atom": 9.6}, {"order": "spins opposed in half of the Mn–Mn pairs at 3.62 Å and all at 7.39 Å", "energy_meV_per_magnetic_atom": 13.9}, {"order": "spins opposed in all of the Mn–Mn pairs at 3.62 Å and none at 7.39 Å", "energy_meV_per_magnetic_atom": 16.7}]}, "structure": {"cell": {"a": 14.675, "b": 3.584, "c": 14.775, "beta": 108.03}, "sites": [["Tl", "4i", 0.1269, 0, 0.0164], ["Tl", "4i", 0.1301, 0, 0.5251], ["Cu", "4i", 0.3104, 0, 0.7541], ["Cu", "4i", 0.3239, 0, 0.2475], ["Mn", "4i", 0.0232, 0, 0.2597], ["S", "4i", 0.2044, 0, 0.3444], ["S", "4i", 0.2142, 0, 0.8508], ["S", "4i", 0.4712, 0, 0.8457], ["S", "4i", 0.4783, 0, 0.3469]], "relaxed_in": "r²SCAN", "starting_structure": "a calculated one from the Alexandria database"}, "ground_state": {"method": "r²SCAN", "program": "dft", "energy_above_hull_meV_per_atom": 27}, "notes_on_the_results": {"notes": ["By their coarse meshes of k-points, the list's energies can be several meV off.", "The crystal's relaxation began in space group C2/m with 9 atoms in the primitive cell, and didn't keep that symmetry.", "The magnetic order is undecided, since the lowest states are too close to rank with confidence. One of them has opposed spins and no net moment, and the values are for another.", "This is the lowest state found from nine collinear starts. The list's distances and energies, per Mn, are from rougher runs with fewer k-points, on the structure to which parallel spins first relaxed. With the two compared states relaxed and with the full k-points, the best other state (spins opposed in none of the pairs at 3.62 Å and half at 7.39 Å) lies 3.8 meV per Mn higher. The list leaves out further states, from +15.8 up.", "Parallel spins gain 11.4 meV per Mn by a distortion that changes the crystal's symmetry, to which an opposed order led, and the comparison allows for that."]}}